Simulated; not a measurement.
{"film": "amorphous InGaZnO₄ of low density (4.75 g/cm³)", "defect": "one H in an oxygen vacancy", "method": "Plane-wave PAW DFT in VASP 6.6.1, with the potentials In_d, Ga_d_GW, Zn, O and H, at 450 eV, in a periodic amorphous cell of about 72 metal atoms, made self-consistent at the one k-point (¼, ¼, ¼). Each run begins with a rough one in PBEsol, which in a charged cell gives a BRMIX warning, as it starts from neutral atoms. Every run is a single point at a structure that r²SCAN relaxed in our DFT code, in a cell that a learned potential had quenched. A defect's structure is a minimum from a search about one site. It needn't be the lowest there, nor its charge the stable one. The cell has one defect for about 100 O, and a uniform background cancels any charge. Its O are matched to the perfect film's by the least movement, which also names any vacant site, and a distance from the defect is from the nearest of that site and its H. r²SCAN and LAK are meta-GGAs, and HSE06 is a screened hybrid. A shift is a core electron's binding energy, as XPS sees it, less its element's mean in the perfect cell. An initial-state shift has no hole, and is that of the depth of r²SCAN's 1s level, for the metals too. A shift with the hole comes from the cost in total energy of taking an electron from one atom's O 1s, In 3d, Ga 2p or Zn 2p shell and out of the cell, while the valence electrons relax, without spin, and the atoms and the other core electrons are held. That cost less the 1s level's depth is set against its mean over eight O, or two atoms of that metal, drawn at random from the perfect cell, and the difference is added to the initial-state shift. A defect's cell is aligned with the perfect one on the levels of the half of the atoms that lie furthest from the defect. The atoms described are any hydroxyl's O, the nearest metal to any H on metal and, where electrons are trapped, the nearby metal or pair of metals whose spheres gain most s electrons in r²SCAN. Beside an H, those must also match the metals that hold the electrons in our DFT code. If that leaves no O or no metal, the most changed one is added, which is that within 4 Å whose 1s level the defect moves most, up or down. In, Ga and Zn count as bonded to O within 2.65, 2.35 and 2.5 Å, and to H within 2.45, 2.2 and 2.25, and H to O within 1.3.", "film's_making": "The film is modelled by 8 cubic, periodic and stoichiometric cells of 168 atoms, with no surface and no hydrogen of their own. A learned potential cooled each from a melt, at 10 K/ps from 1,900 to 700 K, in a swollen box that it then released, which left it less dense, with wider voids. r²SCAN relaxed the cells to zero pressure, though a cube keeps a shear stress of about 1 GPa, and aged them: it put a vacancy (neutral, and +2) or a proton at each O, or a hydride beside each metal atom, relaxed, undid that and relaxed again, and kept any form that was over 0.04 eV lower with no O–O or metal–metal bond. A wider search can still find lower ones. A sputtered or ALD film isn't made so, and its structure may differ.", "known_errors": "An initial-state shift can have the wrong sign beside a defect: in our first 450 or so defects, r²SCAN's hole added 0.4 to 1.0 eV at a hydroxyl, and took 0.3 to 1.0 eV from a metal with trapped electrons, 0.2 ± 0.1 from a hydride's metal and 0.1 ± 0.2 from an O beside a vacancy. Beside a charged defect that was alone, with no free carriers, the shifts would be roughly 0.2 eV higher for each positive charge and lower for each negative one, which can be 100% of them, and that isn't added. The few drawn atoms leave the zero of the shifts with a hole unsure by about 0.04 eV, or 8% of a shift of 0.5 eV. In five defects' cells, a cutoff of 600 eV or four k-points moved r²SCAN's shifts by at most 0.01 eV, or 2% of their mean size. Between gases, such shifts were within about 5% of those of PySCF with all electrons, though each metal had only two or three gases. No larger cell was tried, and no second code has repeated a film.", "lab_check": "Against hydroxyls' measured O 1s shifts in eight crystalline hydroxides and oxyhydroxides, r²SCAN's were 14% (0.16 eV) off on average, mostly too small, which passes our bar of 25%. LAK's and HSE06's were 12% off. In amorphous InGaZnO₄, ZnGa₂O₄ and ZnAl₂O₄, seven separations of O 1s from a metal's line, less the same in that metal's own oxide, were 92% (0.23 eV) off in r²SCAN, which misses that bar, though the sources themselves scatter by 0.1 to 0.3 eV. The shifts of metal–metal bonds in GaSe and InSe had the right sign and were 33% too small, but are too few for a test. No shift at a vacancy or a hydride was checked.", "series": "XPS shifts: single H atoms in oxygen vacancies in amorphous InGaZnO₄ of low density (4.75 g/cm³)", "cell": {"name": "cell 5, site 161", "atoms_with_no_defect": "In24 Ga24 Zn24 O96", "side_Å": 13.77, "film's_density_g/cm³": 4.75}, "charge": "−1", "hydrogen_is": "H on metal", "metals_about_the_vacant_site_in_the_perfect_film": "In2Ga", "atoms_within_4_Å_of_the_defect_or_described_below,_by_their_numbers_in_this_cell,_xyz_in_Å": "the vacant site: -0.20 0.15 -0.05; H 167: 0.00 0.00 0.00; Ga 41: 0.25 -0.22 -1.55; In 5: 0.80 0.09 2.06; O 98: -0.97 0.78 -2.50; O 113: -1.22 -0.08 2.43; O 102: 1.93 0.55 -1.89; O 109: 1.97 -1.51 1.34; O 161: 0.12 -2.00 -2.06; O 139: 1.95 1.65 1.35; O 155: -1.03 -2.97 0.73; Ga 33: -2.43 1.73 -1.84; O 77: -3.42 1.23 -0.38; In 12: 3.13 1.36 -0.37; In 19: -3.20 0.96 1.87; In 9: 0.86 -3.33 1.65; Zn 49: -0.48 -3.68 -1.03", "about_this_form": ["Its H is bonded as at charge +1, and metals nearby trap the two further electrons. Except in Ga-rich films with no In, such forms nearly always lie over their site's form at +1 in HSE06, even with the Fermi level at the conduction edge."], "atoms": [{"line": "O 1s of atom 155", "is": "the most changed O within 4 Å", "neighbours_(and_how_many_O_each_metal_has)": "Ga at 1.81 Å (4 O), Zn at 1.98 Å (4 O), In at 2.14 Å (5 O)", "from_the_defect_Å": 3.23, "in_the_perfect_film": "Ga at 1.85 Å (4 O), Zn at 2.05 Å (4 O), In at 2.30 Å (5 O), In at 2.37 Å (5 O)", "moved_from_there_Å": 0.27, "initial-state_shift_in_r²SCAN_eV": -0.46, "of_which_the_change_from_the_perfect_film_eV": -0.9, "shift_with_the_hole_eV": {"r²SCAN": -0.48, "LAK": -0.51, "HSE06": -0.52}}, {"line": "Ga 2p of atom 41", "is": "the nearest metal to an H on metal", "neighbours": "O at 1.84, 1.86 and 1.88 Å; H at 1.58 Å; nearest metal Ga at 3.22 Å", "from_the_defect_Å": 1.58, "in_the_perfect_film": "O at 1.82, 1.84, 1.85 and 1.87 Å; nearest metal Ga at 3.21 Å", "moved_from_there_Å": 0.23, "initial-state_shift_in_r²SCAN_eV": 0.01, "of_which_the_change_from_the_perfect_film_eV": 0.18, "shift_with_the_hole_eV": {"r²SCAN": -0.09, "LAK": -0.11, "HSE06": -0.12}}, {"line": "In 3d of atom 19", "is": "a metal with a share of the trapped electrons", "neighbours": "O at 2.28 and 2.30 Å; nearest metal Zn at 3.39 Å", "from_the_defect_Å": 3.65, "in_the_perfect_film": "O at 2.07, 2.09, 2.10, 2.23 and 2.37 Å; nearest metal Ga at 2.90 Å", "moved_from_there_Å": 2.34, "s_electrons_gained_in_r²SCAN": 0.44, "initial-state_shift_in_r²SCAN_eV": 0.12, "of_which_the_change_from_the_perfect_film_eV": -0.38, "shift_with_the_hole_eV": {"r²SCAN": -0.11, "LAK": -0.06, "HSE06": -0.14}}], "other_atoms_within_4_Å": {"columns": "the atom (and its neighbours), its distance from the defect in Å, its initial-state shift in r²SCAN, and the change in that from the perfect film, in eV", "rows": ["In 5 (4 O and 1 H, was 5 O) 2.21 0.21 0.20", "O 98 (InGa2) 2.64 -0.18 -0.12", "O 113 (In2Ga) 2.69 -0.18 -0.25", "O 102 (InGa2) 2.76 0.20 0.01", "O 109 (In2Ga) 2.82 0.02 0.04", "O 161 (Ga2Zn) 2.87 -0.04 -0.21", "O 139 (In2Zn) 2.89 -0.02 0.21", "Ga 33 (4 O) 3.26 -0.40 -0.22", "O 77 (InGaZn) 3.41 -0.26 -0.62", "In 12 (5 O) 3.43 -0.11 0.08", "In 9 (5 O) 3.81 -0.23 -0.27", "Zn 49 (4 O) 3.85 -0.58 -0.38"]}, "initial-state_shifts_in_r²SCAN_of_the_cell's_95_O": {"mean_change_from_the_perfect_film_of_the_8_within_4_Å_eV": -0.23, "greatest_eV": {"here": 0.91, "at_the_same_sites_in_the_perfect_film": 0.91}, "number_over_+0.8_eV": {"here": 2, "at_the_same_sites_in_the_perfect_film": 2}}, "rough_addition_to_the_shifts_beside_the_defect_if_it_were_alone,_with_no_background_or_free_carriers,_as_a_point_charge_in_the_film's_calculated_static_permittivity_eV": -0.31, "mean_seconds_for_one_hole_on_16_vCPUs,_with_the_last_two_starting_from_r²SCAN's_orbitals": {"the start in PBEsol": 247, "r²SCAN": 433, "LAK": 500, "HSE06": 2433}, "run_times": ["r²SCAN ground state, with core levels and field gradients, in VASP, 2 runs (168 atoms): 758 to 857 s each on 16 vCPUs (AMD EPYC, Intel Xeon).", "single points with a core hole in r²SCAN, then LAK, then HSE06, in VASP, 3 runs (168 atoms): 2,988 to 4,000 s each on 16 vCPUs (AMD EPYC).", "LAK ground state, with core levels and field gradients, in VASP (168 atoms): 1,072 s on 16 vCPUs (AMD EPYC).", "HSE06 ground state, with core levels and field gradients, in VASP (168 atoms): 2,713 s on 16 vCPUs (AMD EPYC)."]}